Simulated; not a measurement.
{"formula": "NaSrCrF6", "space_group": "P2_1/c", "property": "orbital make-up of the electronic states", "method": {"name": "r²SCAN+U (U = 1 eV on Cr), with Löwdin's projections of the states", "program": "our DFT code", "known_error": "In our tests on eleven compounds of Cr to Ni, VASP's U, which acts on other orbitals than our DFT code's, gave the d states 1 to 9 points more of the valence edge, in one made the lowest empty state another band's, and moved the d states' centre up by up to 0.4 eV and the anion's p down by up to 0.6 in the five where those were compared, while another choice of orbitals often changes a share by 10 to 60% of itself."}, "notes": ["Our DFT code projects the states on free atoms' orbitals, made orthogonal by Löwdin's method, and our own script averages over energy, so counts and shares are approximate.", "A shell's centre is the mean energy of the middle 80% of its filled states, over all its element's atoms, and its marks are the means around their 10% and 90% points. Its count includes its share of the bonds, so a formally empty shell has one too.", "What a shell has below the lowest energy that is counted, as in the 2s bands of N, O and F, is left out, so its count can be short.", "Energies are from the valence-band top, and states are counted down to −12 eV. A shell may have gaps between its marks, so its centre is a mean and needn't be a level. Weight in a distant band can pull a mark far out, and the centre too.", "The U lowers the filled states of the shell that it acts on and raises the empty ones, so these figures depend on its size.", "The shares of the highest filled and the lowest empty state are means over any states that are degenerate with them. Those within 0.3 eV can differ, since a flatter band nearby can outweigh that state.", "The rest of the states lies in shells that aren't named, such as most elements' outer s, or in no orbital, as between the atoms. Most metals' empty p shells aren't projected on, so their neighbours' counts and shares take in part of that weight.", "The empty d shell of Sr is projected on for the shares, and not for the counts.", "The d shell of Sr is wide enough to take in part of the neighbours' states, so its weight in the filled states can be too high.", "The remaining notes are on the crystal's structure and ground state.", "In our tests on five chlorides and bromides, the gap in r²SCAN with a U was up to 1.5 eV too narrow. We have tested no fluoride, whose gap may be several eV too narrow.", "r²SCAN+U can choose the wrong magnetic order, or give one to a crystal that really has none."], "caution": "The crystal's structure or ground state is in some doubt; see the notes after the results.", "structure": {"cell": {"a": 5.566, "b": 9.248, "c": 9.6, "beta": 93.34}, "sites": [["Na", "4e", 0.2232, 0.0458, 0.3956], ["Sr", "4e", 0.2648, 0.6728, 0.5106], ["Cr", "4e", 0.2679, 0.0801, 0.7353], ["F", "4e", 0.0326, 0.0225, 0.8621], ["F", "4e", 0.0232, 0.1802, 0.6283], ["F", "4e", 0.1832, 0.5879, 0.124], ["F", "4e", 0.3554, 0.2384, 0.8516], ["F", "4e", 0.4976, 0.6297, 0.8939], ["F", "4e", 0.4946, 0.0257, 0.1517]], "relaxed_in": "r²SCAN+U (U = 1 eV on Cr)", "starting_structure": "a measured one from the Crystallography Open Database"}, "values": {"filled_shells": {"Cr 3d": {"electrons_per_atom": 3.9, "centre_eV": -2.05, "lower_mark_eV": -4.9, "upper_mark_eV": -0.1}, "F 2p": {"electrons_per_atom": 5.7, "centre_eV": -3.56, "lower_mark_eV": -4.8, "upper_mark_eV": -2.5}}, "shares_within_0.3_eV_of_the_valence_band_top_percent": {"Cr 3d": 70, "F 2p": 26, "Sr 4d": 1, "the rest": 3}, "shares_within_0.3_eV_of_the_conduction_band_bottom_percent": {"Cr 3d": 73, "F 2p": 19, "Sr 4d": 1, "the rest": 7}, "shares_of_the_highest_filled_state_percent": {"Cr 3d": 68, "F 2p": 29, "the rest": 2}, "shares_of_the_lowest_empty_state_percent": {"Cr 3d": 74, "F 2p": 16, "Sr 4d": 3, "the rest": 8}, "other_spins_edge_below_the_valence_band_top_eV": 2.32, "other_spins_edge_above_the_conduction_band_bottom_eV": 0.82, "top_and_bottom_have_opposite_spins": false}, "ground_state": {"method": "r²SCAN+U", "program": "our DFT code", "energy_above_hull_meV_per_atom": 0, "magnetic_order": "ferromagnetic", "kind_of_order_is_decided_in_this_method": false}, "notes_on_the_results": {"notes": ["The remaining notes are on the crystal's structure and ground state.", "The magnetic order is undecided, since the lowest states are too close to rank with confidence.", "The gap depends on the order: in r²SCAN+U and on the same k-points, another state, with opposed spins and no net moment, has a gap that is 0.08 eV wider."]}, "run_times": {"this_property": ["Our DFT code, r²SCAN+U single point with density of states, 2 runs (36 atoms, 45 k-points, 360-point k-mesh for the density of states, spin-polarised): 5.5 to 6.1 min each on 16 vCPUs (AMD EPYC).", "Of these, the runs added for the analysis of the shells (methods run: r²SCAN+U) used 98 vCPU-minutes.", "Of these, the runs added for the analysis of the band edges (methods run: r²SCAN+U) used 87 vCPU-minutes.", "A calculation may also rest on runs that weren't added for it."]}}